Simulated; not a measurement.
{"formula": "ScPtAu2", "space_group": "I4/mmm", "property": "plasma frequency and Fermi velocity", "method": {"name": "r²SCAN", "program": "The DFT code and BoltzTraP2 26.3.1", "known_error": "In our tests on 28 metals, its plasma frequencies missed the measured ones by 13% in the median and were mostly too high, most of all in the magnets Fe and FeSn, at 1.7 and 2.6 times the measured."}, "notes": ["BoltzTraP2 interpolated the bands from 278 irreducible k-points. The sums over the Fermi surface are at 300 K, without spin–orbit coupling. The plasma frequency is Drude's, unscreened. All electrons are taken to have one mean free path λ, which isn't calculated. Correlations that make electrons heavier are left out."], "structure": {"cell": {"a": 3.969, "c": 8.67}, "sites": [["Sc", "2a", 0, 0, 0], ["Pt", "2b", 0, 0, 0.5], ["Au", "4d", 0, 0.5, 0.25]], "relaxed_in": "r²SCAN", "starting_structure": "a calculated one from the Alexandria database"}, "values": {"plasma_frequency_eV": 4.82, "rms_fermi_velocity_1e5_m_per_s": 6.06, "resistivity_times_mean_free_path_1e-16_ohm_m2": 14.5, "lowest_plasma_frequency_eV": 4.66, "highest_plasma_frequency_eV": 4.9, "resistivity_times_mean_free_path_along_best_axis_1e-16_ohm_m2": 13.9, "resistivity_times_mean_free_path_along_worst_axis_1e-16_ohm_m2": 16.0}, "ground_state": {"method": "r²SCAN", "program": "dft", "energy_above_hull_meV_per_atom": 47, "magnetic_order": "none"}, "notes_on_the_results": {"notes": ["The plasma frequency is 4.90 eV in the ab plane and 4.66 along c, with a root mean square of 4.82. On their own k-mesh, these sums have 0.41 states per eV and atom at the Fermi level.", "The resistivity times λ is 13.9 × 10⁻¹⁶ Ω m² in the ab plane and 16.0 along c, with a harmonic mean of 14.5."]}, "run_times": {"this_property": ["r²SCAN single point with band energies, 3 runs (4 atoms, 600 k-points): from 9 s (bands at 278 k-points) to 18 s (bands at 320 k-points) on 4 vCPUs (AMD EPYC), summing to 37 s.", "BoltzTraP2, band interpolation and Boltzmann transport, 2 runs (4 atoms, 3 bands): 9 s (114 irreducible k-points) and 9 s (278 irreducible k-points) on 4 vCPUs (Intel Xeon).", "Together these used 3.7 vCPU-minutes."]}}